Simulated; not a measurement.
{"material": "amorphous SiO₂/largely crystalline HfO₂ with an oxide layer of Mo, at 10.9×10¹⁴ cations/cm²", "family": "thinner and thicker dipole layers between amorphous silica and largely crystalline hafnia", "design": {"dopant": "Mo", "codopant": null, "share": 50, "cations": 12}, "added_cations_1e14_per_cm2": {"Mo": 10.88}, "method": "Learned potentials made this structure. NEP89 quenched the two films, and PET-MAD relaxed them, and then, with every mass set to 25 u, melted the middle of the stack at 5000 K, held it at 3200 K for 4.5 ps, cooled it to 1400 K in 9 ps and then to 100 K, and relaxed it. r²SCAN at 500 eV (PAW, Γ point, dipole correction) then relaxed it for up to 12 steps, towards 0.12 eV/Å. Atoms tagged 0 stayed where the potentials put them, and those tagged 2 moved as one body. The undoped stacks' and crystalline oxides' values were calculated beforehand in the DFT code, with the same PAW files. A threshold shift is the vacuum step of a blank, which is the same stack with a layer of HfO₂, less this stack's. The blank's layer has as many cations as this one. What HSE06 adds to the blank is taken from a blank with eight. No cell was tested for whether bonds still join the silica to the hafnia.", "check_against_measurements": "At this dose the method failed its check. With La, Al and Y, mean shifts from the blank were 0.37 V off, where predicting no shift gives 0.29, though the three came out in the measured order. From the stack with no layer, which wasn't the check's zero, they were 0.20 V off. The measured values were interpolated or scaled from other doses, and the other elements and quantities are unchecked at this one. No measured shift was compared for Mo.", "limits": "There is no silicon channel, gate metal or fixed charge, and the layer was put at the interface by hand. The potentials have no explicit long-range electrostatics. PET-MAD's energies favour large dipoles more than r²SCAN's do, so it probably exaggerates differences between layers. The slab's free faces can set its gap. The melt's height is fixed by an assumed volume for each oxide, which the added thickness mostly repeats.", "note": "This is one small glass. Its step scatters from glass to glass by 0.6 to 1.2 V, depending on the layer, so only the mean of many is a prediction. A state's shares are as the DFT code divides it among the atoms, and another division would give other shares.", "zero_of_the_shifts": "The blank only adds HfO₂ to HfO₂, which should shift nothing, yet its vacuum step lies 0.41 ± 0.05 V from that of the stack with no layer, for an unknown cause. So the zero of these shifts is unsure by about that much, and those from the blank were mostly more negative than the measured ones.", "threshold_shift_of_all_cells_V": {"mean": -0.455, "standard_error": 0.092, "cells": 126, "mean_from_the_stack_with_no_layer": -0.041}, "r2SCAN": {"vacuum_step_hafnia_less_silica_eV": -0.618, "slab_gap_eV": 2.004, "highest_filled_state_shares": {"O": 0.96, "Si": 0.0, "Hf": 0.04, "Mo": 0.0}, "lowest_empty_state_shares": {"O": 0.39, "Si": 0.0, "Hf": 0.02, "Mo": 0.58}, "threshold_shift_V": -1.186, "largest_force_left_eV_per_angstrom": 0.511, "dopants": {"Mo": {"effective_coordination_number": 3.9, "oxygen_bond_angstrom": 1.79, "share_of_its_oxygens_on_Si": 0.17, "share_of_its_oxygens_on_Hf": 0.41}}, "Si_O_Si_bridges": 44, "oxygens_on_one_Si": 8, "O_O_bonds": 0}, "structure_from_the_learned_potentials": {"cell_angstrom": [10.5, 10.5, 33.0], "elements": "O O Si O O O O O O Si Si O Si Si Si O O O Si O O O Si O O O Si Si O O Si O O O Si O Si O O Si O O O O O Si O Si O Si Si O O Si Si Si O O O O O Si O O O O Si Si O O O O Hf Hf O Hf O O Hf O Hf O O Hf Hf O Hf O Hf O O O O O O Hf O O O O O Hf O Hf O O Hf Hf O O Hf O O O O O O O O O Hf O O O O Hf O O Hf Hf Hf O O Hf O Hf Hf O O O O O Hf O O O O O O Mo Mo O Mo O O O O O O O O O O Mo O O O O O Mo Mo O Mo O O O O O O Mo O O Mo Mo Mo O O O O Mo O O", "tags": "100001000111110101000100000111101001000111011101100111001001000100101010111212121111222121222211111122111121212122212122121122121111222222221122111111111111111111111111111111111111111111111111", "positions_angstrom": [[5.478, 4.368, 10.267], [2.27, 1.735, 8.463], [4.449, 5.534, 6.265], [8.019, 7.15, 5.273], [8.524, 3.012, 6.497], [0.03, 5.217, 10.541], [5.318, 6.712, 5.524], [0.569, 9.319, 8.713], [6.514, 10.289, 7.763], [2.926, 0.777, 9.554], [2.647, 7.764, 12.084], [5.77, 8.784, 9.81], [0.354, 2.663, 12.805], [1.012, 10.443, 11.887], [6.81, 8.898, 8.58], [8.244, 0.19, 13.432], [5.598, 1.404, 5.9], [8.33, 9.027, 9.208], [6.651, 0.181, 6.165], [6.735, 7.722, 7.47], [9.37, 0.597, 7.916], [1.715, 3.556, 12.659], [8.494, 4.187, 7.61], [1.124, 5.967, 8.388], [9.398, 8.479, 6.964], [2.342, 7.92, 7.242], [1.857, 1.486, 6.875], [9.621, 3.898, 10.286], [4.404, 1.258, 9.91], [2.341, 6.958, 13.451], [6.677, 3.832, 11.266], [7.057, 4.287, 8.31], [3.975, 2.536, 12.02], [2.818, 5.676, 6.171], [5.484, 4.293, 8.655], [3.889, 5.069, 12.423], [4.62, 2.615, 6.398], [8.17, 0.663, 5.728], [8.886, 5.684, 7.194], [5.508, 8.955, 11.417], [1.923, 9.189, 12.32], [3.127, 4.89, 14.875], [1.88, 10.378, 6.643], [4.243, 8.031, 11.841], [10.125, 2.744, 11.312], [1.478, 5.668, 9.976], [4.791, 5.529, 7.86], [3.017, 3.849, 11.772], [0.727, 1.081, 13.006], [1.972, 9.331, 7.876], [1.638, 6.504, 6.922], [8.119, 4.266, 10.754], [3.411, 8.034, 18.99], [2.072, 6.162, 14.812], [9.27, 1.555, 6.593], [6.573, 7.714, 5.851], [2.03, 6.974, 10.782], [0.367, 1.914, 6.316], [4.869, 4.063, 5.665], [6.487, 2.215, 11.334], [4.868, 2.918, 7.999], [9.285, 6.987, 6.311], [3.149, 9.836, 8.868], [6.475, 4.488, 12.734], [9.59, 3.572, 8.638], [6.321, 9.27, 5.378], [5.04, 1.481, 11.365], [9.541, 9.507, 8.22], [1.873, 0.721, 10.76], [3.066, 2.214, 6.078], [2.529, 4.419, 10.302], [0.346, 6.641, 5.92], [4.88, 3.414, 23.798], [4.823, 10.28, 23.547], [3.763, 8.547, 23.013], [3.031, 0.72, 26.19], [6.4, 5.82, 24.091], [8.28, 9.812, 25.711], [4.74, 6.733, 23.279], [6.529, 7.407, 27.725], [8.336, 1.685, 23.547], [6.997, 4.814, 18.965], [3.261, 2.981, 20.748], [6.956, 6.544, 20.156], [10.03, 5.968, 26.201], [3.026, 4.594, 27.675], [8.284, 3.303, 27.298], [8.846, 6.557, 19.219], [4.782, 8.555, 27.295], [4.487, 4.782, 22.413], [1.282, 7.084, 25.909], [4.779, 1.839, 25.904], [4.781, 7.086, 25.907], [3.028, 9.844, 27.658], [10.157, 5.887, 24.048], [1.239, 6.661, 23.08], [0.889, 8.557, 22.913], [0.027, 10.394, 20.809], [8.441, 7.218, 22.996], [6.99, 3.282, 23.614], [10.029, 7.406, 27.724], [3.03, 5.967, 26.201], [2.96, 6.223, 24.127], [4.497, 1.256, 20.728], [5.469, 7.19, 21.369], [10.358, 1.017, 24.046], [6.53, 5.97, 26.198], [1.348, 10.428, 22.726], [10.034, 2.154, 27.718], [4.83, 10.422, 19.041], [8.28, 8.558, 27.296], [1.136, 1.839, 19.228], [8.285, 4.562, 25.718], [1.284, 1.838, 25.899], [1.276, 9.81, 25.711], [6.563, 0.719, 24.144], [6.533, 9.85, 27.667], [7.708, 8.399, 20.742], [4.786, 9.811, 25.712], [10.035, 4.596, 27.676], [7.758, 3.219, 20.214], [3.03, 2.15, 27.725], [6.225, 7.822, 18.609], [10.253, 4.838, 17.464], [4.776, 4.56, 25.719], [4.78, 3.303, 27.3], [2.979, 3.096, 24.173], [6.531, 4.597, 27.669], [1.044, 2.914, 23.844], [3.868, 8.569, 20.977], [8.249, 5.012, 23.489], [2.882, 0.398, 24.008], [8.279, 7.087, 25.907], [10.032, 0.719, 26.192], [6.53, 2.156, 27.721], [1.281, 8.554, 27.296], [6.53, 0.721, 26.193], [3.033, 7.404, 27.727], [10.03, 9.848, 27.666], [8.282, 1.838, 25.905], [9.286, 8.226, 13.702], [6.17, 8.521, 23.625], [1.283, 3.303, 27.297], [1.281, 4.559, 25.716], [5.452, 6.443, 14.486], [9.822, 4.096, 20.025], [9.252, 2.445, 16.465], [4.83, 9.144, 16.566], [2.818, 10.337, 21.194], [5.8, 9.417, 17.918], [8.612, 9.291, 12.584], [4.753, 1.722, 22.636], [10.354, 5.721, 19.532], [6.964, 1.571, 15.218], [1.524, 3.305, 16.195], [1.686, 9.585, 17.384], [0.948, 1.973, 22.002], [8.879, 1.811, 19.192], [6.603, 2.845, 17.552], [0.206, 6.423, 21.104], [5.207, 10.48, 11.948], [3.327, 1.623, 15.201], [2.91, 6.684, 21.51], [7.662, 1.696, 16.725], [7.677, 5.026, 21.458], [5.922, 2.496, 20.092], [1.86, 4.995, 19.62], [7.284, 10.429, 17.454], [0.805, 7.162, 18.403], [2.17, 8.009, 17.68], [2.868, 4.687, 21.036], [5.372, 9.992, 21.53], [5.075, 4.934, 13.875], [6.947, 8.529, 12.06], [8.415, 4.92, 15.516], [5.135, 3.632, 15.087], [4.497, 5.086, 19.661], [3.984, 3.065, 17.644], [0.569, 5.641, 14.983], [7.625, 8.66, 22.513], [10.077, 3.266, 14.066], [8.538, 10.108, 22.826], [9.95, 4.302, 15.785], [3.214, 3.127, 15.922], [10.389, 1.564, 20.324], [8.612, 2.101, 21.634], [10.05, 9.824, 11.454], [9.571, 3.434, 23.71], [2.488, 7.12, 16.086], [5.287, 4.334, 18.258], [5.103, 5.517, 17.093], [1.622, 4.535, 22.354]]}, "structure_after_r2SCAN": {"cell_angstrom": [10.5, 10.5, 33.0], "elements": "O O Si O O O O O O Si Si O Si Si Si O O O Si O O O Si O O O Si Si O O Si O O O Si O Si O O Si O O O O O Si O Si O Si Si O O Si Si Si O O O O O Si O O O O Si Si O O O O Hf Hf O Hf O O Hf O Hf O O Hf Hf O Hf O Hf O O O O O O Hf O O O O O Hf O Hf O O Hf Hf O O Hf O O O O O O O O O Hf O O O O Hf O O Hf Hf Hf O O Hf O Hf Hf O O O O O Hf O O O O O O Mo Mo O Mo O O O O O O O O O O Mo O O O O O Mo Mo O Mo O O O O O O Mo O O Mo Mo Mo O O O O Mo O O", "tags": "100001000111110101000100000111101001000111011101100111001001000100101010111212121111222121222211111122111121212122212122121122121111222222221122111111111111111111111111111111111111111111111111", "positions_angstrom": [[5.486, 4.364, 10.263], [2.27, 1.735, 8.463], [4.449, 5.534, 6.265], [8.019, 7.15, 5.273], [8.524, 3.012, 6.497], [0.047, 5.201, 10.541], [5.318, 6.712, 5.524], [0.569, 9.319, 8.713], [6.514, 10.289, 7.763], [2.914, 0.773, 9.555], [2.651, 7.774, 12.034], [5.776, 8.79, 9.811], [0.376, 2.652, 12.764], [0.991, 10.444, 11.877], [6.81, 8.898, 8.58], [8.471, -0.355, 13.901], [5.598, 1.404, 5.9], [8.33, 9.026, 9.203], [6.651, 0.181, 6.165], [6.735, 7.722, 7.47], [9.37, 0.597, 7.916], [1.718, 3.553, 12.589], [8.494, 4.187, 7.61], [1.124, 5.967, 8.388], [9.398, 8.479, 6.964], [2.342, 7.92, 7.242], [1.857, 1.486, 6.875], [9.625, 3.892, 10.282], [4.39, 1.258, 9.911], [2.328, 6.973, 13.39], [6.683, 3.823, 11.259], [7.057, 4.287, 8.31], [3.995, 2.553, 12.006], [2.818, 5.676, 6.171], [5.484, 4.293, 8.655], [3.885, 5.087, 12.364], [4.62, 2.615, 6.398], [8.17, 0.663, 5.728], [8.886, 5.684, 7.194], [5.519, 8.961, 11.417], [1.916, 9.19, 12.269], [3.058, 4.881, 14.756], [1.88, 10.378, 6.643], [4.246, 8.044, 11.818], [10.122, 2.72, 11.287], [1.486, 5.659, 9.961], [4.791, 5.529, 7.86], [3.03, 3.857, 11.726], [0.751, 1.081, 13.0], [1.972, 9.331, 7.876], [1.638, 6.504, 6.922], [8.127, 4.267, 10.759], [2.949, 8.336, 18.758], [2.003, 6.141, 14.71], [9.27, 1.555, 6.593], [6.573, 7.714, 5.851], [2.04, 6.977, 10.738], [0.367, 1.914, 6.316], [4.869, 4.063, 5.665], [6.499, 2.203, 11.304], [4.868, 2.918, 7.999], [9.285, 6.987, 6.311], [3.149, 9.836, 8.868], [6.455, 4.456, 12.728], [9.59, 3.572, 8.638], [6.321, 9.27, 5.378], [5.045, 1.482, 11.354], [9.541, 9.507, 8.22], [1.83, 0.721, 10.732], [3.066, 2.214, 6.078], [2.546, 4.413, 10.249], [0.346, 6.641, 5.92], [4.412, 3.643, 23.583], [4.341, 10.54, 23.353], [3.311, 8.823, 22.773], [2.54, 1.016, 25.944], [5.945, 6.112, 23.836], [7.79, 10.107, 25.465], [4.261, 7.009, 23.049], [6.039, 7.702, 27.478], [7.858, 1.97, 23.29], [6.557, 5.149, 18.803], [2.804, 3.202, 20.559], [6.711, 6.853, 20.052], [9.54, 6.263, 25.955], [2.536, 4.889, 27.429], [7.793, 3.599, 27.052], [8.473, 6.858, 18.981], [4.291, 8.85, 27.049], [3.999, 5.034, 22.225], [0.791, 7.379, 25.663], [4.289, 2.134, 25.658], [4.29, 7.382, 25.66], [2.538, 10.14, 27.412], [9.576, 6.269, 23.753], [0.747, 6.912, 22.823], [0.438, 8.804, 22.692], [-0.323, 10.523, 20.651], [7.716, 7.457, 22.176], [6.527, 3.556, 23.369], [9.538, 7.702, 27.478], [2.54, 6.262, 25.955], [2.467, 6.517, 23.884], [4.09, 1.493, 20.499], [5.069, 7.495, 21.14], [9.878, 1.259, 23.783], [6.039, 6.266, 25.952], [0.898, 10.662, 22.572], [9.544, 2.449, 27.472], [4.571, 10.522, 18.968], [7.79, 8.853, 27.05], [0.782, 1.939, 19.045], [7.795, 4.858, 25.472], [0.794, 2.133, 25.653], [0.786, 10.105, 25.465], [6.082, 1.022, 23.907], [6.042, 10.145, 27.421], [7.058, 8.976, 20.234], [4.296, 10.106, 25.466], [9.545, 4.891, 27.429], [7.412, 3.424, 19.879], [2.54, 2.446, 27.478], [5.821, 7.838, 18.342], [9.998, 5.101, 17.29], [4.286, 4.855, 25.473], [4.29, 3.598, 27.053], [2.502, 3.382, 23.959], [6.041, 4.892, 27.423], [0.572, 3.194, 23.625], [3.454, 8.818, 20.726], [7.758, 5.302, 23.207], [2.418, 0.688, 23.799], [7.789, 7.382, 25.661], [9.542, 1.014, 25.945], [6.04, 2.452, 27.474], [0.79, 8.849, 27.05], [6.04, 1.016, 25.946], [2.543, 7.699, 27.481], [9.54, 10.143, 27.42], [7.792, 2.133, 25.658], [9.396, 7.698, 13.349], [5.716, 8.79, 23.407], [0.793, 3.598, 27.051], [0.79, 4.854, 25.47], [5.429, 6.398, 14.479], [9.378, 4.342, 19.686], [9.265, 2.56, 16.458], [4.892, 9.541, 16.409], [2.471, 10.611, 21.018], [5.689, 9.567, 17.887], [8.682, 9.048, 12.643], [4.278, 1.971, 22.405], [9.975, 5.963, 19.251], [6.95, 1.629, 15.388], [1.506, 3.586, 16.325], [1.37, 9.69, 16.84], [0.524, 2.212, 21.78], [8.578, 1.893, 18.991], [6.678, 3.033, 17.68], [-0.197, 6.644, 20.848], [5.218, 10.486, 11.943], [3.017, 1.767, 15.128], [2.504, 6.952, 21.279], [7.693, 1.803, 16.875], [7.28, 5.135, 21.193], [5.488, 2.826, 19.928], [1.438, 5.249, 19.42], [7.25, 10.53, 17.574], [0.353, 7.457, 18.133], [1.789, 8.171, 17.406], [2.434, 4.912, 20.85], [5.052, 10.243, 21.4], [5.034, 4.904, 13.85], [6.945, 8.528, 12.071], [8.309, 4.906, 15.223], [5.053, 3.595, 15.057], [4.018, 5.274, 19.534], [3.926, 2.895, 17.66], [0.487, 5.645, 14.81], [6.933, 9.069, 22.045], [10.094, 3.241, 14.023], [7.958, 10.395, 22.47], [9.829, 4.366, 15.654], [3.144, 3.217, 15.946], [10.045, 1.695, 20.164], [8.218, 2.347, 21.369], [10.003, 9.842, 11.516], [9.111, 3.73, 23.471], [2.339, 7.091, 16.01], [4.918, 4.432, 18.28], [4.508, 5.368, 16.936], [1.153, 4.786, 22.152]]}, "run_times": ["melt and quench of 2 cells with the learned potential PET-MAD, 64 runs (192 atoms): 2,609 to 7,186 s each on 4 vCPUs (AMD EPYC, Intel Xeon).", "r²SCAN relaxation, 127 runs (192 atoms): 134 to 1,825 s each on 16 vCPUs (AMD EPYC, Intel Xeon).", "HSE06 single point, 4 runs (192 atoms): 673 to 874 s each on 16 vCPUs (AMD EPYC)."]}